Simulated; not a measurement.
{"formula": "C13H17ClN4O3", "space_group": "P-1", "property": "electric field gradients and quadrupole couplings", "method": {"name": "r²SCAN+rVV10", "program": "dft", "known_error": "In our tests on 74 crystals, 83 quadrupole couplings of various elements lay typically 10% from the measured ones, and within 25% four times in five, though small ones can be far off."}, "notes": ["The gradients are for atoms at rest. Vzz is the tensor's principal value of largest size. A coupling is the size of eQVzz/h, for the isotope's tabulated quadrupole moment Q (Stone, IAEA, INDC(NDS)-0833, 2021). A site's number counts its element's sites in the structure's order.", "Our tests had no ²H, and no ¹⁴N in a molecule. Where water or a CH₃, NH₃ or NH₄ group turns, a measured coupling is an average, and can be far smaller.", "The remaining notes are on the crystal's structure and ground state.", "In a crystal of molecules, the gap in r²SCAN+rVV10 was typically 35 to 45% narrower than by G₀W₀ in our tests."], "caution": "Some of these results are doubtful; see the notes after them.", "values": {"sites": {"C1": {"Vzz_1e21_V_per_m2": 3.47, "asymmetry": 0.42}, "C2": {"Vzz_1e21_V_per_m2": 2.64, "asymmetry": 0.4}, "C3": {"Vzz_1e21_V_per_m2": -2.71, "asymmetry": 0.97}, "C4": {"Vzz_1e21_V_per_m2": -2.54, "asymmetry": 0.17}, "C5": {"Vzz_1e21_V_per_m2": -2.91, "asymmetry": 0.43}, "C6": {"Vzz_1e21_V_per_m2": 3.79, "asymmetry": 0.41}, "C7": {"Vzz_1e21_V_per_m2": -2.19, "asymmetry": 0.89}, "C8": {"Vzz_1e21_V_per_m2": 3.1, "asymmetry": 0.45}, "C9": {"Vzz_1e21_V_per_m2": 3.81, "asymmetry": 0.18}, "C10": {"Vzz_1e21_V_per_m2": 3.72, "asymmetry": 0.42}, "C11": {"Vzz_1e21_V_per_m2": 2.83, "asymmetry": 0.17}, "C12": {"Vzz_1e21_V_per_m2": 3.68, "asymmetry": 0.36}, "C13": {"Vzz_1e21_V_per_m2": 3.96, "asymmetry": 0.2}, "H1": {"Vzz_1e21_V_per_m2": 2.6, "asymmetry": 0.06, "isotope": "2H", "quadrupole_coupling_size_MHz": 0.179, "highest_NQR_line_MHz": 0.137}, "H2": {"Vzz_1e21_V_per_m2": 2.64, "asymmetry": 0.09, "isotope": "2H", "quadrupole_coupling_size_MHz": 0.183, "highest_NQR_line_MHz": 0.141}, "H3": {"Vzz_1e21_V_per_m2": 2.56, "asymmetry": 0.07, "isotope": "2H", "quadrupole_coupling_size_MHz": 0.177, "highest_NQR_line_MHz": 0.136}, "H4": {"Vzz_1e21_V_per_m2": 1.92, "asymmetry": 0.03, "isotope": "2H", "quadrupole_coupling_size_MHz": 0.133, "highest_NQR_line_MHz": 0.101}, "H5": {"Vzz_1e21_V_per_m2": 2.66, "asymmetry": 0.05, "isotope": "2H", "quadrupole_coupling_size_MHz": 0.184, "highest_NQR_line_MHz": 0.14}, "H6": {"Vzz_1e21_V_per_m2": 2.59, "asymmetry": 0.06, "isotope": "2H", "quadrupole_coupling_size_MHz": 0.179, "highest_NQR_line_MHz": 0.137}, "H7": {"Vzz_1e21_V_per_m2": 2.63, "asymmetry": 0.07, "isotope": "2H", "quadrupole_coupling_size_MHz": 0.182, "highest_NQR_line_MHz": 0.14}, "H8": {"Vzz_1e21_V_per_m2": 2.76, "asymmetry": 0.09, "isotope": "2H", "quadrupole_coupling_size_MHz": 0.191, "highest_NQR_line_MHz": 0.148}, "H9": {"Vzz_1e21_V_per_m2": 2.64, "asymmetry": 0.07, "isotope": "2H", "quadrupole_coupling_size_MHz": 0.182, "highest_NQR_line_MHz": 0.14}, "H10": {"Vzz_1e21_V_per_m2": 2.8, "asymmetry": 0.04, "isotope": "2H", "quadrupole_coupling_size_MHz": 0.193, "highest_NQR_line_MHz": 0.147}, "H11": {"Vzz_1e21_V_per_m2": 2.54, "asymmetry": 0.09, "isotope": "2H", "quadrupole_coupling_size_MHz": 0.176, "highest_NQR_line_MHz": 0.136}, "H12": {"Vzz_1e21_V_per_m2": 2.58, "asymmetry": 0.05, "isotope": "2H", "quadrupole_coupling_size_MHz": 0.178, "highest_NQR_line_MHz": 0.136}, "H13": {"Vzz_1e21_V_per_m2": 2.84, "asymmetry": 0.06, "isotope": "2H", "quadrupole_coupling_size_MHz": 0.196, "highest_NQR_line_MHz": 0.15}, "H14": {"Vzz_1e21_V_per_m2": 2.74, "asymmetry": 0.05, "isotope": "2H", "quadrupole_coupling_size_MHz": 0.189, "highest_NQR_line_MHz": 0.144}, "H15": {"Vzz_1e21_V_per_m2": 2.59, "asymmetry": 0.07, "isotope": "2H", "quadrupole_coupling_size_MHz": 0.179, "highest_NQR_line_MHz": 0.137}, "H16": {"Vzz_1e21_V_per_m2": 2.64, "asymmetry": 0.08, "isotope": "2H", "quadrupole_coupling_size_MHz": 0.182, "highest_NQR_line_MHz": 0.14}, "H17": {"Vzz_1e21_V_per_m2": 2.59, "asymmetry": 0.07, "isotope": "2H", "quadrupole_coupling_size_MHz": 0.179, "highest_NQR_line_MHz": 0.137}, "O1": {"Vzz_1e21_V_per_m2": -21.9, "asymmetry": 0.71, "isotope": "17O", "quadrupole_coupling_size_MHz": 13.5, "highest_NQR_line_MHz": 3.76}, "O2": {"Vzz_1e21_V_per_m2": -21.7, "asymmetry": 0.75, "isotope": "17O", "quadrupole_coupling_size_MHz": 13.5, "highest_NQR_line_MHz": 3.71}, "O3": {"Vzz_1e21_V_per_m2": -19.0, "asymmetry": 0.84, "isotope": "17O", "quadrupole_coupling_size_MHz": 11.8, "highest_NQR_line_MHz": 3.2}, "N1": {"Vzz_1e21_V_per_m2": -2.56, "asymmetry": 0.14, "isotope": "14N", "quadrupole_coupling_size_MHz": 1.27, "highest_NQR_line_MHz": 0.994}, "N2": {"Vzz_1e21_V_per_m2": -6.39, "asymmetry": 0.17, "isotope": "14N", "quadrupole_coupling_size_MHz": 3.16, "highest_NQR_line_MHz": 2.51}, "N3": {"Vzz_1e21_V_per_m2": -2.92, "asymmetry": 0.31, "isotope": "14N", "quadrupole_coupling_size_MHz": 1.45, "highest_NQR_line_MHz": 1.2}, "N4": {"Vzz_1e21_V_per_m2": -7.42, "asymmetry": 0.18, "isotope": "14N", "quadrupole_coupling_size_MHz": 3.67, "highest_NQR_line_MHz": 2.91}, "Cl": {"Vzz_1e21_V_per_m2": 3.53, "asymmetry": 0.38, "Vzz_axis": "towards a neighbouring H", "isotope": "35Cl", "quadrupole_coupling_size_MHz": 6.98, "highest_NQR_line_MHz": 3.57}}}, "structure": {"cell": {"a": 6.994, "b": 9.888, "c": 9.857, "alpha": 84, "beta": 80.09, "gamma": 89.2}, "sites": [["C", "2i", 0.1434, 0.1016, 0.2544], ["C", "2i", 0.189, 0.7828, 0.3481], ["C", "2i", 0.2174, 0.6581, 0.4218], ["C", "2i", 0.2221, 0.8953, 0.4133], ["C", "2i", 0.2482, 0.0959, 0.4849], ["C", "2i", 0.2487, 0.4421, 0.9174], ["C", "2i", 0.2775, 0.8851, 0.546], ["C", "2i", 0.277, 0.6437, 0.5513], ["C", "2i", 0.2959, 0.3463, 0.0368], ["C", "2i", 0.3023, 0.1031, 0.1272], ["C", "2i", 0.3066, 0.7577, 0.6148], ["C", "2i", 0.3159, 0.2788, 0.7634], ["C", "2i", 0.3618, 0.1727, 0.8753], ["H", "2i", 0.0132, 0.0516, 0.2363], ["H", "2i", 0.1027, 0.2045, 0.2783], ["H", "2i", 0.0944, 0.4339, 0.911], ["H", "2i", 0.1034, 0.1954, 0.0123], ["H", "2i", 0.1481, 0.7883, 0.2463], ["H", "2i", 0.1618, 0.2747, 0.7546], ["H", "2i", 0.2086, 0.3703, 0.1339], ["H", "2i", 0.2429, 0.2055, 0.4812], ["H", "2i", 0.2785, 0.5469, 0.9328], ["H", "2i", 0.2969, 0.5433, 0.6018], ["H", "2i", 0.3106, 0.004, 0.0872], ["H", "2i", 0.3182, 0.0715, 0.8573], ["H", "2i", 0.345, 0.7491, 0.7173], ["H", "2i", 0.4034, 0.2592, 0.6649], ["H", "2i", 0.444, 0.1309, 0.1484], ["H", "2i", 0.4501, 0.3502, 0.0433], ["H", "2i", 0.5158, 0.1755, 0.8823], ["O", "2i", 0.1077, 0.5473, 0.2559], ["O", "2i", 0.2206, 0.4249, 0.4191], ["O", "2i", 0.3635, 0.4118, 0.7903], ["N", "2i", 0.1803, 0.5358, 0.3615], ["N", "2i", 0.2056, 0.0332, 0.377], ["N", "2i", 0.2543, 0.2032, 0.0138], ["N", "2i", 0.2916, 0.0123, 0.5878], ["Cl", "2i", 0.1819, 0.8121, 0.9789]], "relaxed_in": "r²SCAN+rVV10", "starting_structure": "a measured one from the Crystallography Open Database"}, "ground_state": {"method": "r²SCAN+rVV10", "program": "dft", "energy_above_hull_meV_per_atom": 287, "magnetic_order": "none"}, "notes_on_the_results": {"notes": ["By Löwdin's projections, Cl's p orbital along the axis of Vzz holds 1.84 electrons, and the two across it 1.93 each on average. These counts move charge from anions to cations, so they compare only between sites with like neighbours, and to about 0.03 electron. In our tests an imbalance of under 0.2 electron followed the gradient poorly.", "Where the asymmetry is near 1, Vzz's sign and axis say little."]}, "run_times": {"this_property": ["r²SCAN+rVV10 single point with electric field gradients (76 atoms, 60 k-points): 53 s on 16 vCPUs (Intel Xeon).", "r²SCAN+rVV10 single point (76 atoms, 60 k-points): 70 s on 16 vCPUs (Intel Xeon).", "Together these used 33 vCPU-minutes."]}}